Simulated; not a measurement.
{"formula": "Be2Si2As3P", "space_group": "C2", "property": "point defect", "of": {"defect": "Be on Si's site"}, "method": {"name": "HSE06 supercell at one k-point, with the atoms held where r²SCAN left them after a search in PBEsol, and corrected for its size", "program": "VASP 6.6.1, with our DFT code for the band gap and the permittivities, and pydefect 0.10.1 for the correction", "known_error": "This sort of defect wasn't checked systematically, but donors' levels deeper than 0.1 eV were 0.3 eV from measured ones on average, and anion vacancies' 0.5 eV."}, "notes": ["Charges from 0 to −2 were calculated, in a supercell of 48 atoms whose images lie 9.9 Å apart. There, at one mean-value k-point, away from Γ, VASP relaxed eight defect structures with PBEsol, and then, with r²SCAN, the best at each charge that the defect held. A relaxation stops, often at its first step in the second functional, once it is predicted to gain under 4 meV more in the first or 8 meV in the second, and that gain is counted. One that runs out of steps may have up to 50 meV left. The size correction (after Kumagai and Oba) uses a static permittivity of 10.3 to 10.7 by axis.", "Only the nearest neighbours are listed, so longer bonds may be left out.", "The remaining notes are on the crystal's structure and ground state.", "The gap in r²SCAN is typically 20 to 30% too narrow, by our tests."], "caution": "Some of these results are doubtful; see the notes after them.", "structure": {"cell": {"a": 11.766, "b": 5.283, "c": 5.275, "beta": 116.52}, "sites": [["Be", "4c", 0.1219, 0, 0.8638], ["Si", "4c", 0.1232, 0.5138, 0.379], ["As", "2a", 0, 0.2419, 0], ["As", "4c", 0.25, 0.2577, 0.7682], ["P", "2b", 0, 0.7697, 0.5]], "relaxed_in": "r²SCAN", "starting_structure": "a calculated one from the Open Quantum Materials Database"}, "values": {"host_band_gap_eV": 1.6, "stable_charges": [0, -1, -2], "further_charges_may_be_stable": true, "transition_levels": [{"charges": "0/-1", "above_valence_band_eV": null, "below_conduction_band_eV": null}, {"charges": "-1/-2", "above_valence_band_eV": null, "below_conduction_band_eV": null}]}, "ground_state": {"method": "r²SCAN", "program": "our DFT code", "energy_above_hull_meV_per_atom": 4, "magnetic_order": "none"}, "notes_on_the_results": {"notes": ["VASP then ran HSE06 on two of the defect's structures and on the perfect cell, with the atoms held. Those are the states that were stable in r²SCAN or might become so, and the hybrid hasn't tested any other charge. The valence-band top is the perfect cell's highest level, moved by r²SCAN's step from its k-point to the true top, and the gap of 1.6 eV is HSE06's by our DFT code.", "A carrier is widely spread in the hybrid. In so small a cell its exchange with itself and the size correction then make its level too deep, so that isn't settled. In our tests such acceptors came out 0.15 to 0.35 eV deeper than measured.", "As the Fermi level rises through the gap, the defect's charge goes from 0 to −1, then −2. (0/−1) isn't settled: at a charge of 0, a further hole may well be held like the one before it, but this method can't show by how much. (−1/−2) isn't settled, and came out 0.75 eV above the valence-band top and 0.85 eV below the conduction-band bottom. It isn't known whether the defect can turn positive.", "Counting from the valence-band top, the study from r²SCAN's energies, in the same gap, has (0/−1) shallow, about 0.047 eV from the valence-band top by a hydrogen-like model; (−1/−2) shallow, about 0.19 eV from the valence-band top by a hydrogen-like model.", "At a charge of −2, it has 1 P at 2.18 Å and 3 As at 2.25 Å, where Si had 1 P at 2.27 Å and 3 As at 2.35 Å. At a charge of −1, with one unpaired electron, it has 1 P at 2.18 Å and 3 As at 2.22 to 2.27 Å, where Si had 1 P at 2.27 Å and 3 As at 2.35 Å.", "At a charge of −1 a carrier has a wide orbital, which in so small a cell gains up to 0.15 eV too much by exchange with itself, so it may be bound that much less."]}, "run_times": {"this_property": ["Our DFT code, r²SCAN single point (8 atoms, 60 k-points): 9 s on 4 vCPUs (AMD EPYC).", "Our DFT code, HSE06 single point with band energies, 2 runs (8 atoms, 5×5×5 k-mesh, bands at 1 k-point): 63 to 67 s each on 16 vCPUs (AMD EPYC).", "Our DFT code, r²SCAN single point with band energies (8 atoms, 128 k-points, bands at 4 k-points): 13 s on 4 vCPUs (AMD EPYC).", "Our DFT code, r²SCAN DFPT Γ-point phonons, permittivity and Born charges with their ground state (8 atoms, 147 k-points, 9×9×9 k-mesh for the density and further k-points of its own for the field's response): 96 s on 16 vCPUs (AMD EPYC).", "pydefect, finite-size charge corrections, 8 runs: 2 to 4 s each on 4 vCPUs, summing to 19 s.", "Its runs, timed or not, include those on the perfect crystal, and the semilocal search for the defect's structures."]}}